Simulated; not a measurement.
{"formula": "La3Ru2Au", "space_group": "P4/mmm", "property": "Mössbauer parameters", "of": {"nucleus": "99Ru"}, "method": {"name": "r²SCAN", "program": "dft", "known_error": "In our tests its isomer shifts missed 11 measured ones by 0.06 mm/s on average, of a range of 1.9."}, "notes": ["The parameters are for atoms at rest. Velocities are for the γ ray of 89.4 keV. The coupling is eQVzz, for the excited level's tabulated quadrupole moment Q of +231 mb (Stone, IAEA, INDC(NDS)-0833, 2021).", "The isomer shift is against Ru metal, from the density at the nucleus by a straight line that is fitted to the measured shifts of 11 sites. Four of those are complex ions, which we calculated in salts of our own choice. We haven't compared this nucleus's calculated couplings with measured ones.", "Spin–orbit coupling is left out, which can move the gradients at and beside Au. In our tests it moved some heavy elements' by next to nothing, and Bi's in Bi₂Se₃ by over half."], "caution": "Some of these results are doubtful; see the notes after them.", "values": {"sites": {"Ru": {"isomer_shift_mm_per_s": -0.02, "quadrupole_coupling_mm_per_s": 0.16, "Vzz_1e21_V_per_m2": 2.07, "asymmetry": 0, "Vzz_axis": "along c"}}}, "structure": {"cell": {"a": 3.537, "c": 11.421}, "sites": [["La", "1a", 0, 0, 0], ["La", "2g", 0, 0, 0.3137], ["Ru", "2h", 0.5, 0.5, 0.1649], ["Au", "1d", 0.5, 0.5, 0.5]], "relaxed_in": "r²SCAN", "starting_structure": "a calculated one from the Alexandria database"}, "ground_state": {"method": "r²SCAN", "program": "dft", "energy_above_hull_meV_per_atom": 80, "magnetic_order": "none"}, "notes_on_the_results": {"notes": ["At Ru, a coarser mesh of k-points changes the quadrupole coupling by 0.01 mm/s.", "By Löwdin's projections, Ru's d orbitals hold 7.47 electrons, and dxy + dx²−y² − (dxz + dyz)/2 − dz² is −0.11, with z along the axis of Vzz. These counts move charge from anions to cations, so they compare only between sites with like neighbours, and to about 0.03 electron. A positive imbalance makes Vzz more positive, but uneven p orbitals, which aren't counted, often outweigh it."]}, "run_times": {"this_property": ["r²SCAN single point with electric field gradients (6 atoms, 2,560 k-points): 13 s on 16 vCPUs (AMD EPYC).", "r²SCAN single point with electric field gradients (6 atoms, 1,296 k-points): 24 s on 4 vCPUs (AMD EPYC).", "r²SCAN single point (6 atoms, 588 k-points): 18 s on 4 vCPUs (AMD EPYC).", "Together these used 6.3 vCPU-minutes."]}}